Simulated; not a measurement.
{"formula": "Hf2Cu2Sn", "space_group": "P4/mbm", "property": "optical response and colour of a metal", "method": {"name": "r²SCAN", "program": "dft", "known_error": "In our tests on 21 metals, its reflectance near 633 nm missed the measured one by 4 percentage points in the median, but by 19 to 28 in copper, TiN and AuAl₂, and in an earlier test by 38 in VN."}, "notes": ["The spectrum is that of independent particles, without local fields or spin–orbit coupling. The free electrons' damping isn't calculated, but taken as 0.1 eV. The transitions between bands are smeared by 0.1 eV, and their lifetimes, which would smooth peaks and dips, are left out.", "A reflectance is a flat surface's at normal incidence, and the colour is that of its mirror reflection in daylight. They and ε are means over polarisations. The film is free-standing and has that mean ε, and the sunlight is AM1.5G. The sphere is far smaller than the wavelength, and a value for a range is a mean over photon energy.", "r²SCAN puts the filled d bands of Cu too high, so any transitions from them begin too low, in a true metal by some tenths of an eV.", "The lowest plasmon is taken as the first energy at which ε₁ rises through zero with an ε₂ under 2, or under 5 if that zero is sharp. The strongest peak of energy loss can lie far higher. Over 8 eV ε₁ often grazes zero, so the plasmon can be many eV wide, and another zero could have counted. Its energy hasn't been tested against measurement."], "values": {"unscreened_plasma_energy_of_free_electrons_eV": 2.4, "least_unscreened_plasma_energy_over_polarisations_eV": 2.19, "polarisation_of_plasmon_and_onset": "along c", "lowest_plasmon_eV": 16.21, "interband_onset_eV": null, "reflectance_percent": {"450 nm": 49, "550 nm": 50, "633 nm": 54, "650 nm": 54}, "permittivity_at_633_nm": {"ε1": 1.6, "ε2": 21}, "interband_ε2": {"0.5 eV": 61, "0.75 eV": 39, "1 eV": 33, "1.25 eV": 28, "1.5 eV": 25, "2 eV": 20, "3 eV": 13, "5 eV": 9.9}, "colour_CIELAB": {"L*": 76, "a*": 3, "b*": 1, "C*": 3}, "sunlight_absorbed_by_an_opaque_piece_percent": 45, "daylight_through_a_10_nm_film_percent": 24, "width_of_hyperbolic_range_eV": 0.0, "absorption_of_a_small_sphere_in_water_um2_per_um3": {"400 to 700 nm": 15, "700 to 1350 nm": 4.9}, "mean_interband_ε2_from_800_to_2500_nm": 35}, "structure": {"cell": {"a": 6.652, "c": 3.969}, "sites": [["Hf", "4g", 0.165, 0.665, 0], ["Cu", "4h", 0.3734, 0.8734, 0.5], ["Sn", "2b", 0, 0, 0.5]], "relaxed_in": "r²SCAN", "starting_structure": "a calculated one from the Alexandria database"}, "ground_state": {"method": "r²SCAN", "program": "dft", "energy_above_hull_meV_per_atom": 0, "magnetic_order": "none"}, "notes_on_the_results": {"notes": ["The free electrons' plasma energy is 2.40 eV (2.2 across c and 2.8 along c). The plasmon is given for light polarised along c, where the crystal conducts best. That polarisation's ε₁ first rises through zero at 2.30 eV, but with an ε₂ of 11 that is too damped to count as a plasmon. The lowest zero that is sharp, or has little loss, is the plasmon at 16.21 eV.", "Up to 8 eV, the mean ε₂ of the transitions between bands has a local peak of 13 at 4.5 eV. For light polarised along c, the ε₂ of the transitions between bands is already over 1 at 0.3 eV, the lowest energy that is looked at, so no onset is given. A clear window, in which it stays under 1 just above the plasmon, is looked for only where the plasmon lies under 5 eV.", "At 633 nm, by axis, ε is 3.8 + 24i across c and −2.9 + 15i along c.", "The absorption of a small sphere of it in water has no strong, clear peak between 0.5 and 5 eV, but rises to 51 μm² per μm³ by 5 eV. The sphere's plasmon needs ε₁ near −3.5 and a small ε₂.", "From 0.32 eV to 2.29 eV, ε₁ is negative for one polarisation and positive for another, and that is the widest of several such stretches. But to count as hyperbolic it has to be larger in size than ε₂ in both, and no such range is 0.05 eV wide. Within that stretch it comes nearest at 0.79 eV, where ε is 15 + 38i across c and −17 + 40i along c."]}, "run_times": {"this_property": ["r²SCAN single point with independent-particle optics (10 atoms, 350 k-points, 175-point k-mesh for the optics, 178 bands, k·p interpolation between the k-points): 87 s on 4 vCPUs (AMD EPYC)."]}}